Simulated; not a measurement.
{"formula": "Zr3Rh5", "space_group": "Cmcm", "property": "electric field gradients and quadrupole couplings", "method": {"name": "r²SCAN", "program": "dft", "known_error": "In our tests on 74 crystals, 83 quadrupole couplings of various elements lay typically 10% from the measured ones, and within 25% four times in five, though small ones can be far off."}, "notes": ["The gradients are for atoms at rest. Vzz is the tensor's principal value of largest size. A coupling is the size of eQVzz/h, for the isotope's tabulated quadrupole moment Q (Stone, IAEA, INDC(NDS)-0833, 2021). A site's number counts its element's sites in the structure's order."], "caution": "Some of these results are doubtful; see the notes after them.", "values": {"sites": {"Zr1": {"Vzz_1e21_V_per_m2": 5.25, "asymmetry": 0.33, "Vzz_axis": "along a", "isotope": "91Zr", "quadrupole_coupling_size_MHz": 22.4, "highest_NQR_line_MHz": 6.57}, "Zr2": {"Vzz_1e21_V_per_m2": 0.54, "asymmetry": 0.89, "Vzz_axis": "along c", "isotope": "91Zr", "quadrupole_coupling_size_MHz": 2.31, "highest_NQR_line_MHz": 0.622}, "Rh1": {"Vzz_1e21_V_per_m2": 8.4, "asymmetry": 0.2}, "Rh2": {"Vzz_1e21_V_per_m2": -1.54, "asymmetry": 0.15}, "Rh3": {"Vzz_1e21_V_per_m2": -9.24, "asymmetry": 0.43}}}, "structure": {"cell": {"a": 8.719, "b": 7.006, "c": 8.618}, "sites": [["Zr", "4c", 0, 0.0647, 0.25], ["Zr", "8e", 0.2928, 0, 0], ["Rh", "4c", 0, 0.4882, 0.25], ["Rh", "8f", 0, 0.2113, 0.5263], ["Rh", "8g", 0.2354, 0.7587, 0.25]], "relaxed_in": "r²SCAN", "starting_structure": "a calculated one from the Materials Project"}, "ground_state": {"method": "r²SCAN", "program": "dft", "energy_above_hull_meV_per_atom": 0, "magnetic_order": "none"}, "notes_on_the_results": {"notes": ["At Rh1, Rh2 and Rh3, a coarser mesh of k-points may change the gradient by up to a quarter, or by 0.04 × 10²¹ V/m² where it is small.", "Where the asymmetry is near 1, Vzz's sign and axis say little."]}, "run_times": {"this_property": ["r²SCAN single point with electric field gradients, 2 runs (16 atoms): 13 s (360 k-points) and 38 s (768 k-points) on 16 vCPUs."]}}